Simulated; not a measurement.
{"what": "Modifying a surface, as before an etch: added HF, on a rearranged form of bare monoclinic ZrO₂(001)", "coverage": "18 HF molecules in the cell, which is 16.8 per nm², or 9/2 for each (1×1) cell of the unreconstructed face", "series": "The coverage changes, through 1, 3, 6, 9, 12 and 18 in the cell.", "method": "Plane-wave PAW DFT in our DFT code, with a smooth cutoff centred on 570 eV, a Γ-centred 2×2 mesh, a dipole correction, and Gaussian smearing of 0.02 eV, extrapolated to zero. Slabs and gases were relaxed in r²SCAN+rVV10. RPBE, rev-vdW-DF2 and HSE06 are single points on the r²SCAN+rVV10 structures and lattice, and of those only rev-vdW-DF2 has dispersion. The cell keeps the untreated lattice, so a modified layer can be strained. Energies have no zero-point, thermal or spin–orbit terms, and none is a barrier. Each slab's energy had a search for lower electronic states, spin-polarised ones included (a lighter one in HSE06). Each gas is the lowest of a few shapes, in each functional's own lowest spin, which needn't be the measured ground state.", "starting_surface": "Zr₃₂O₆₄, over 107.3 Å². The slab was cut from the bulk crystal, with 4 trilayers, of which the lowest is held. Its back is bare and relaxed. All that, and any count in its name, describes the surface as it was first made. A further search with nothing added, on learned potentials and then in DFT, found a rearranged form, which is the start here. Its energy against the first, in eV a cell, is -0.31 in r²SCAN+rVV10, -0.10 in RPBE and -0.19 in rev-vdW-DF2. Back bonds broken: 2 Zr–O. New ones: 2 Zr–O. A real surface needn't have this form.", "search": "Basin hopping with short anneals, on the learned potentials PET-MAD-XS and PET-MAD-S (1.6), which have no spin, tried 14,502 structures, with the added atoms on the surface, in its bonds and beneath it. From the lowest, 200 more were tried on another learned potential. The lowest from a search that began on the surface as it was first made was a start and a candidate too. The lowest structures on like materials were also tried here, first on a learned potential. The surface's own atoms could move, but none was added or lost. A structure didn't count if a molecule had come off (but for a hydride that hydrogen bonds hold), if two like added atoms had bonded, if one lay among the held atoms, or if it stood over 6 Å above the starting top. DFT calculated 22 of them and relaxed 14, with PET-MAD-S choosing the optimiser's steps. The lowest in this cell needn't be the real surface's form, nor one that it can reach.", "known_errors": "This surface's values haven't been checked against measurements. On elemental metals, r²SCAN+rVV10 overbound 14 measured adatoms by a mean 12% of their bonds (0.41 eV), and RPBE erred by 5%. Against nine measured enthalpies of reactions among main-group gases, the bare electronic energies were off by a mean 2% (0.16 eV) in r²SCAN+rVV10, 8% in RPBE, 5% in rev-vdW-DF2 and 2% in HSE06. Against four of tungsten's fluorides, which also lack spin–orbit coupling, r²SCAN+rVV10 overbound by a mean 7% (0.9 eV). Removal energies haven't been checked against measurements, and aren't etch rates. They can jump by several eV between coverages, with how well the hole heals. Of about 1,600 whose remaining atoms another calculation also reached, a fifth were over 10% lower with the rest in its lowest known form. RPBE's removal energies can be far below the others'. In one test each on Si, TiN and HfO₂, relaxing the slabs in RPBE at its own volume raised them by 1, 5 and 19% (up to 0.65 eV), which closed under a fifth of that difference. A second search, twice as hard and from another seed, ended over 0.05 eV a cell above or below the first in 3 of 78 plain overlayers, and in 33 of 76 rebuilt layers. Those 33 differed by a median 3% of the mean reaction energy (0.04 eV), and four by over 10%. On the same structures and one k-point, VASP differed from our DFT code by a mean 0.7% in both 173 reaction energies (0.01 eV) and 100 removal energies (0.03 eV). Lower structures can still have been missed. A rebuilt layer's shift of levels depends on the structure that its search ended in, which all the methods share. In 76 such layers a second search moved it by a mean 22% (0.24 eV) in r²SCAN+rVV10, and by up to 2 eV, with a change of sign. It moved 78 plain overlayers' shifts by a mean 4%, and seven of those by 0.05 to 0.5 eV.", "lowest_structure_in_r²SCAN+rVV10": "Back bonds broken in the cell: 14. Added atoms that lie beneath a neighbour, other than H on N, O or a halogen: 8. Atoms other than H, N, O, S and halogens that lie over 1.2 Å from the starting places that they best match: 2 Zr (up to 3.3 Å; 2 lifted by over 1.5 Å, and at most 2.5). Still whole: 0 of the 18 HF. Formed, and still on the surface: 6 H₂O (4 bonded to an atom of the surface).", "reaction_energies_eV (negative is downhill)": [{"reaction": "HF(g) → HF(surface, split or whole)", "mean_from_the_starting_surface": {"r²SCAN+rVV10": -1.54, "RPBE": -0.95, "rev-vdW-DF2": -1.34, "HSE06": -1.27}, "methods_on_its_sign": "they agree", "mean_from_12_to_18_in_the_cell": {"r²SCAN+rVV10": -1.03, "RPBE": -0.87, "rev-vdW-DF2": -0.95, "HSE06": -0.92}}], "taking_off_an_atom": {"about": "The energy to take one atom of the surface into the gas, alone or with ligands from within 5 Å. PET-MAD-S ranked up to 12 unlike atoms that have enough within that reach, mostly with only their own and the nearest others, and DFT relaxed what the easiest of those left behind. That had no further search, so each value is an upper bound on its reaction's energy in this cell. A lone atom was taken from a modified site. Bonds and moves are net changes, since a like atom can drop into the hole. Only these products were tried.", "from_this_surface": [{"leaves_as": "ZrF₄(g)", "its_unpaired_electrons_in_r²SCAN+rVV10": 0, "energy_eV": {"r²SCAN+rVV10": 3.25, "RPBE": 0.87, "rev-vdW-DF2": 2.55, "HSE06": 2.13}, "methods_on_the_sign": "they agree", "bonds_cut": {"Zr–O": 2, "Zr–F": 4}, "net_bonds_gained_by_the_rest": {"Zr–O": 1}, "its_ligands": "It had 4 of its 4 ligands already.", "atoms_tried": 3, "largest_move_of_the_rest_Å": 3.23}, {"leaves_as": "H₂O(g)", "its_unpaired_electrons_in_r²SCAN+rVV10": 0, "energy_eV": {"r²SCAN+rVV10": 1.1, "RPBE": 0.58, "rev-vdW-DF2": 1.03, "HSE06": 0.87}, "methods_on_the_sign": "they agree", "its_ligands": "It had 2 of its 2 ligands already.", "atoms_tried": 3, "largest_move_of_the_rest_Å": 0.41}]}, "the_modified_layer": {"about": "All in r²SCAN+rVV10, as means over each group. For the surface's own atoms, two numbers are the values before and after the modification. Bonds are judged by distance. A back bond joins two of the starting surface's atoms, other than H and terminal groups, and counts as broken once it's 25% longer or another atom has gone into it. ICOHP (more negative for a stronger covalent bond, and not a bond energy) and the bond order ICOBI come from our DFT code's own, still provisional projection, and compare only between bonds of the same elements. Bader's charges are left out where their basins are in doubt. Löwdin's depend on the projection, and show only trends.", "added_atoms": [{"atoms": "8 F, bonded to 2 Zr, with at least one of those over 0.6 Å above it", "height_over_those_Å": 0.01, "Bader_charge_e": -0.77, "Löwdin_charge_e": -0.49, "F–Zr": {"length_Å": 2.181, "range_Å": [2.06, 2.26], "ICOHP_eV": -3.26, "ICOBI": 0.36}}, {"atoms": "6 F, bonded to 1 Zr", "height_over_those_Å": 1.41, "Bader_charge_e": -0.73, "Löwdin_charge_e": -0.48, "F–Zr": {"length_Å": 1.976, "ICOHP_eV": -5.6, "ICOBI": 0.68}}, {"atoms": "4 F, bonded to 2 Zr", "height_over_those_Å": 0.86, "Bader_charge_e": -0.77, "Löwdin_charge_e": -0.49, "F–Zr": {"length_Å": 2.146, "range_Å": [2.1, 2.24], "ICOHP_eV": -3.55, "ICOBI": 0.37}}, {"atoms": "18 H, bonded to 1 O", "height_over_those_Å": 0.19, "Bader_charge_e": 0.65, "Löwdin_charge_e": 0.41, "H–O": {"length_Å": 0.977, "ICOHP_eV": -9.29, "ICOBI": 0.73}}], "lowest_and_highest_added_atom_over_the_starting_top_Å": [-1.65, 2.81], "mean_distance_to_the_nearest_like_added_atom_Å": {"H": 1.76, "F": 2.48}, "the_surface's_atoms": [{"atoms": "6 O, bonded to 1 H of the added atoms", "rise_Å": -0.07, "Bader_charge_e": [-1.32, -1.3], "change_of_Löwdin_charge_e": 0.03, "back_bonds_an_atom": {"before": 3.0, "kept": 2.3, "broken": 0.7}, "kept_back_bonds": {"to": "Zr", "length_Å": [2.166, 2.18], "ICOHP_eV": [-4.33, -3.75], "ICOBI": [0.584, 0.472]}}, {"atoms": "2 O, bonded to 2 H of the added atoms", "rise_Å": 1.44, "Bader_charge_e": [-1.23, -1.25], "change_of_Löwdin_charge_e": 0.02, "back_bonds_an_atom": {"before": 2.0, "kept": 1.0, "broken": 1.0}, "kept_back_bonds": {"to": "Zr", "length_Å": [1.931, 2.256], "ICOHP_eV": [-7.25, -3.1], "ICOBI": [1.082, 0.387]}}, {"atoms": "4 lifted O, bonded to 2 H of the added atoms", "rise_Å": 2.74, "Bader_charge_e": [-1.26, -1.23], "change_of_Löwdin_charge_e": 0.04, "back_bonds_an_atom": {"before": 2.0, "kept": 0.5, "broken": 1.5}, "kept_back_bonds": {"to": "Zr", "length_Å": [1.992, 2.247], "ICOHP_eV": [-6.34, -3.19], "ICOBI": [0.872, 0.412]}}, {"atoms": "6 Zr, bonded to 3 F of the added atoms", "rise_Å": -0.03, "Bader_charge_e": [2.62, 2.77], "change_of_Löwdin_charge_e": 0.14, "back_bonds_an_atom": {"before": 5.7, "kept": 4.3, "broken": 1.3}, "kept_back_bonds": {"to": "O", "length_Å": [2.153, 2.154], "ICOHP_eV": [-4.19, -4.14], "ICOBI": [0.557, 0.538]}}, {"atoms": "2 lifted Zr, bonded to 6 F of the added atoms", "rise_Å": 2.46, "Bader_charge_e": [2.59, 2.86], "change_of_Löwdin_charge_e": 0.33, "back_bonds_an_atom": {"before": 5.0, "kept": 2.0, "broken": 3.0}, "kept_back_bonds": {"to": "O", "length_Å": [1.961, 2.252], "ICOHP_eV": [-6.8, -3.15], "ICOBI": [0.977, 0.399]}}], "broken_back_bonds_in_the_cell": 14, "held_by_hydrogen_bonds_alone": {"H₂O": 2}}, "levels_eV": {"about": "The edges are the highest filled and lowest empty levels on the mesh, from the vacuum over the top face. The whole slab's are often states of its untreated back, so the upper half's take only levels with a third or more of their weight above about the starting slab's middle, and can jump by 1 eV or more as a level crosses that share. They are a thin slab's, which may be surface states, and aren't the bulk's ionisation energy or electron affinity.", "edges": {"r²SCAN+rVV10": {"before": {"whole_slab": [-7.68, -3.7], "upper_half": [-8.02, -3.51]}, "after": {"whole_slab": [-7.57, -3.57], "upper_half": [-8.12, -3.38]}}, "HSE06": {"before": {"whole_slab": [-8.43, -3.37], "upper_half": [-8.76, -3.16]}, "after": {"whole_slab": [-8.38, -3.3], "upper_half": [-8.95, -3.08]}}}, "rise_of_the_vacuum_level_over_the_held_atoms'_potential": {"r²SCAN+rVV10": -0.13, "RPBE": -0.1, "rev-vdW-DF2": -0.17, "HSE06": -0.07}}, "other_structures": {"others_that_r²SCAN+rVV10_relaxed_to_within_0.01_to_0.2_eV_a_cell": 1, "some_with_other_sites_or_bonds (which needn't be the next lowest)": [{"r²SCAN+rVV10_energy_above_this_one_eV_a_cell": 5.06, "added_atoms": "10 H bonded to 1 F; 8 F bonded to 1 H; 8 H bonded to 1 O; 4 F bonded to 1 Zr; 4 F bonded to 2 Zr; 2 F bonded to 1 H and 1 Zr. Broken bonds of the surface's own: 0."}]}, "structure": {"about": "Relaxed in r²SCAN+rVV10, in Cartesian Å, and without its 52 deepest atoms.", "cell": [[10.255, 0.0, 0.0], [0.0, 10.464, 0.0], [0.0, 0.0, 29.0]], "added": ["H 8.24 8.92 14.88", "H 3.12 8.92 14.88", "H 7.15 7.76 14.78", "H 2.02 7.76 14.78", "H 7.16 5.25 14.71", "H 2.04 5.25 14.71", "F 4.73 9.55 14.64", "F 9.86 9.55 14.64", "F 7.38 0.74 14.52", "F 2.25 0.74 14.52", "H 0.74 5.85 14.06", "H 5.87 5.85 14.05", "H 8.90 1.09 13.87", "H 3.77 1.09 13.87", "F 4.51 5.57 13.16", "F 9.64 5.57 13.16", "H 7.38 6.39 12.92", "H 2.25 6.39 12.92", "H 9.64 2.02 12.83", "H 4.51 2.02 12.83", "F 5.78 8.07 12.77", "F 0.65 8.07 12.77", "F 7.80 9.32 12.26", "F 2.67 9.32 12.26", "F 3.13 3.56 12.15", "F 8.26 3.56 12.15", "F 6.95 1.31 12.14", "F 1.83 1.31 12.14", "F 5.80 4.25 11.45", "F 0.68 4.25 11.45", "F 0.38 9.87 11.32", "F 5.50 9.87 11.32", "H 5.04 0.94 10.76", "H 10.17 0.94 10.76", "H 3.83 9.63 10.42", "H 8.96 9.63 10.42"], "others": ["O 2.16 8.73 14.86", "O 7.28 8.73 14.86", "O 1.64 6.06 14.39", "O 6.77 6.06 14.39", "Zr 1.06 10.08 13.44", "Zr 6.19 10.08 13.44", "O 9.75 1.24 13.40", "O 4.62 1.24 13.40", "O 7.60 6.49 11.95", "O 2.47 6.49 11.95", "Zr 9.15 5.39 11.22", "Zr 4.03 5.39 11.22", "Zr 6.75 8.05 10.84", "Zr 1.63 8.05 10.84", "Zr 1.88 2.72 10.65", "Zr 7.01 2.72 10.65", "O 5.09 1.85 10.44", "O 10.22 1.85 10.44", "O 5.16 6.84 10.41", "O 0.03 6.84 10.41", "O 3.26 9.15 9.80", "O 8.38 9.15 9.80", "O 3.32 4.04 9.73", "O 8.45 4.04 9.73", "O 7.91 6.58 9.44", "O 2.78 6.58 9.44", "O 7.87 1.39 9.34", "O 2.74 1.39 9.34", "O 6.03 8.80 8.97", "O 0.90 8.80 8.97", "O 6.05 3.59 8.92", "O 0.93 3.59 8.92", "Zr 4.37 7.60 8.50", "Zr 9.50 7.60 8.50", "Zr 4.38 2.42 8.47", "Zr 9.51 2.42 8.47", "Zr 2.11 10.24 8.13", "Zr 7.23 10.24 8.13", "Zr 2.14 5.03 8.13", "Zr 7.26 5.03 8.13", "O 0.45 0.95 7.73", "O 5.58 0.95 7.73", "O 0.47 6.20 7.70", "O 5.60 6.20 7.70"]}, "beyond_DFT": {"method": "The RPA is exact exchange and the random-phase approximation's correlation on PBEsol's orbitals, in our DFT code, as single points without spin on the r²SCAN+rVV10 structures, and rSE adds renormalised single excitations. The slabs have one shifted k-point, or 2×2 where that needed a large correction, and 10 Å or more of vacuum, and the response a cutoff of 200 eV, with our DFT code's own corrections for the mesh and that cutoff. A 2×2 mesh moved three such energies by at most 2%, and six with large corrections by 1 to 22% (about 0.02 eV at most). 400 eV moved three on Si(100) by about 1%. These values haven't been checked against measurements.", "k_mesh": "1×1", "reaction": "HF(g) → HF(surface, split or whole)", "mean_from_the_starting_surface_eV": {"RPA": -1.29, "RPA+rSE": -1.51}, "doubts": ["rSE may overbind on a metal with an empty d shell: against 13 measured adsorptions on TiO₂ it did so by a mean 29% (0.23 eV), where the plain RPA erred by 8%."]}, "run_times": ["r²SCAN+rVV10 relaxation of the starting surface in our DFT code, with other functionals' single points, 2 runs (96 atoms): 742 to 1,550 s each on 16 vCPUs (Intel Xeon).", "r²SCAN+rVV10 relaxations of a gas in our DFT code, with other functionals' single points, 3 runs (2 to 5 atoms): 324 to 1,851 s each on 8 vCPUs (AMD EPYC, Intel Xeon).", "relaxations with the treatment undone, on the learned potential PET-MAD-S (1.6): 43 s on 16 vCPUs (AMD EPYC).", "HSE06 single points in our DFT code, from r²SCAN+rVV10's states (96 atoms): 938 s on 32 vCPUs (Intel Xeon).", "basin hopping on the learned potentials PET-MAD-XS and PET-MAD-S (1.6), 3 runs (132 atoms): 2,708 to 3,211 s each on 16 vCPUs (AMD EPYC, Intel Xeon).", "random changes to structures, with no calculation: 7 s on 4 vCPUs (Intel Xeon).", "relaxations with a learned potential, and not DFT, 3 runs (132 atoms): 2 to 53 s each on one shared H100.", "r²SCAN+rVV10 relaxations of a coverage's candidates in our DFT code, with other functionals' single points (132 atoms): 8,050 s on 16 vCPUs (Intel Xeon).", "r²SCAN+rVV10 relaxations of the surfaces that products leave behind, in our DFT code, with other functionals' single points (127 atoms): 2,632 s on 16 vCPUs (Intel Xeon).", "HSE06 single points in our DFT code, from r²SCAN+rVV10's states (132 atoms): 120 s on one H100.", "the RPA on PBEsol's orbitals, in our DFT code, 2 runs (96 to 132 atoms): 50 to 57 s each on one H100.", "the RPA on PBEsol's orbitals, in our DFT code (2 atoms): 10 s on one H200."]}